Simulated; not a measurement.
{"formula": "V2IrSi2", "space_group": "P4/mbm", "property": "magnetic ground state among collinear orders", "method": {"name": "r²SCAN", "program": "dft", "known_error": "On metals of V to Ni other than oxides and halides in our tests, it told rightly whether a magnet has a net moment or is an antiferromagnet in 82 of 96, made strong magnets' net moments 14% too large on average, and gave moments to 13 of 22 that have no magnetic order. Its competing phases and elements may have used any of our builds. Put on one zero, their energies agreed within 0.13 meV per atom in nine of ten, but about one magnetic run in fifty ended in another state."}, "notes": ["The moments are spins alone, and a site's is that within a sphere whose radius is about 0.4 of its atom's shortest bond.", "The values with spin–orbit coupling rest on a further run, with no atom moved and the spins started along c. All the others leave it out.", "Plain r²SCAN's moments in the antiferromagnetic metals that we tested were about right where the measured ones are large, but 1 to 2 μB too high where those are about 2 μB or less. Plain r²SCAN also gives moments, small or large, to many metals that have no magnetic order."], "caution": "Some of these results are doubtful; see the notes after them.", "values": {"magnetic_order": "antiferromagnetic", "kind_of_order_is_decided_in_this_method": true, "net_moment_μB_per_formula_unit": 0.0, "site_moments_μB": {"V": [1.35, -1.35]}, "with_spin_orbit": {"sizes_of_spin_moments_μB": {"V": 1.35}}, "without_it_on_the_same_k_points": {"sizes_of_spin_moments_μB": {"V": 1.35}}, "list_of_orders": [{"order": "the ground state's order (spins opposed in none of the V–V pairs at 2.88 Å, all at 3.16 Å, none at 3.79 Å and none at 4.48 Å)", "energy_meV_per_magnetic_atom": -42}, {"order": "spins opposed in half of the V–V pairs at 2.88 Å, half at 3.16 Å, none at 3.79 Å and half at 4.48 Å", "energy_meV_per_magnetic_atom": -17.0}, {"order": "spins opposed in all of the V–V pairs at 2.88 Å, half at 3.16 Å, none at 3.79 Å and none at 4.48 Å", "energy_meV_per_magnetic_atom": -14.5}, {"order": "spins opposed in none of the V–V pairs at 2.88 Å, none at 3.16 Å, all at 3.79 Å and none at 4.48 Å", "energy_meV_per_magnetic_atom": -0.4}, {"order": "parallel spins", "energy_meV_per_magnetic_atom": 0}]}, "structure": {"cell": {"a": 6.027, "c": 3.798}, "sites": [["V", "4g", 0.1629, 0.6629, 0], ["Ir", "2b", 0, 0, 0.5], ["Si", "4h", 0.3624, 0.8624, 0.5]], "relaxed_in": "r²SCAN", "starting_structure": "a calculated one from the Alexandria database"}, "ground_state": {"method": "r²SCAN", "program": "dft", "energy_above_hull_meV_per_atom": 76}, "notes_on_the_results": {"notes": ["By their coarse meshes of k-points, the list's energies can be several meV off.", "Spins are parallel out to 2.78 Å, and opposed in all of the V–V pairs at 3.19 Å and in none at 3.80 Å. The spins form (100) layers 1.1 to 2.0 Å apart, two up and two down.", "This is the lowest state found from 12 collinear starts. The list's distances and energies, per V, are from rougher runs with fewer k-points, on the structure relaxed from parallel spins. With the two compared states relaxed and with the full k-points, this state lies 54 meV per V below parallel spins. The list leaves out further states, from +8.2 up."]}}